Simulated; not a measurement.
{"formula": "Rb2BaOsO6", "space_group": "R-3", "property": "refractive index and optical absorption", "method": {"name": "r²SCAN by independent particles, moved to HSE06's gap, without excitons, local fields, phonons or spin–orbit coupling", "program": "dft", "known_error": "In our tests on 54 crystals with direct gaps over 1.2 eV, it missed the refractive index measured below the gap by 3% on average, while Abbe numbers were about a quarter too high, and absorption near the edge was often only half the measured."}, "notes": ["If p, d or f levels of Os form a band edge, spin–orbit coupling mixes them, which can brighten a weak or forbidden transition, though not one that parity forbids.", "The onsets share the error of HSE06's gap. In our tests on 13 compounds of Ru, Rh or Os without moments, to which it gave under 2.3 eV, HSE06's gap was always wider than the measured one, by 0.35 eV on average.", "Coordinates of k are in the reciprocal axes of the conventional cell.", "The remaining notes are on the crystal's structure and ground state.", "The gap in r²SCAN is typically 20 to 30% too narrow, by our tests."], "caution": "Some of these results are doubtful; see the notes after them.", "structure": {"cell": {"a": 6.298, "c": 15.392}, "sites": [["Rb", "6c", 0, 0, 0.2502], ["Ba", "3a", 0, 0, 0], ["Os", "3b", 0, 0, 0.5], ["O", "18f", 0.0571, 0.5142, 0.236]], "relaxed_in": "r²SCAN", "starting_structure": "a calculated one from the Alexandria database"}, "values": {"refractive_index_at_long_wavelengths": 2.19, "electronic_permittivity": 4.82, "refractive_index_at_589_nm": 2.41, "birefringence_at_long_wavelengths": 0.0, "birefringence_at_589_nm": 0.0, "abbe_number": null, "onset_of_direct_absorption_at_1_per_μm_eV": 2.73, "onset_above_band_gap_eV": 0.52, "onset_of_direct_absorption_at_10_per_μm_eV": 3.27, "direct_absorption_at_589_nm_per_μm": 0, "efficiency_of_an_ideal_solar_cell_0.5_μm_thick_by_direct_absorption_percent": 7.8}, "ground_state": {"method": "r²SCAN", "program": "dft", "energy_above_hull_meV_per_atom": 4, "magnetic_order": "none"}, "notes_on_the_results": {"notes": ["Every transition is moved up by 0.88 eV, which makes the least direct gap 2.23 eV, as in HSE06. That is also its band gap, to within 0.02 eV.", "The transition across r²SCAN's least direct gap, at the zone-boundary point k = (0, 0.5, 1), is forbidden or nearly so: its Kane energy 2|p|²/m is under 0.01 eV. The first transition at that point whose mean Kane energy is 1 eV or more lies 1.05 eV higher.", "Direct absorption that is under 1 per μm, but can still matter in a thick piece, begins at the least direct gap of 2.23 eV.", "The polarisations' onsets lie close together: their spread, from where one reaches 1 per μm to where all do, is 0.01 eV.", "Up to 9 eV, the mean ε₂, smoothed by 0.1 eV, has peaks of 16 at 3.8 eV, 2.7 at 5.2 eV and 6.0 at 8.5 eV.", "The index rises by 0.2470 from 656 to 486 nm, for an Abbe number of 5.7, which doesn't count, since the crystal absorbs at or near those wavelengths.", "Sunlight (AM1.5G) offers 10.3 mA/cm² above the band gap of 2.22 eV, of which a film 500 nm thick on a mirror, with no reflection at its front, absorbs 4.5. With only the radiative loss of a perfect absorber with that gap, a film's efficiency would be 7.8%."]}, "run_times": {"this_property": ["HSE06 single point with band energies (10 atoms, 98 k-points, bands at 2 k-points): 21 s on 16 vCPUs (Intel Xeon).", "r²SCAN single point with independent-particle optics (10 atoms, 98 k-points, 86 bands, k·p interpolation between the k-points): 30 s on 4 vCPUs (Intel Xeon).", "r²SCAN single point with independent-particle optics (10 atoms, 98 k-points, 1 k-point for the optics, 25 empty bands): 11 s on 4 vCPUs (Intel Xeon).", "Together these used 8.3 vCPU-minutes."]}}